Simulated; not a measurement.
{"material": "amorphous Si₆₀B₄₀ oxynitride with 59% N", "family": "silicate glasses and oxynitrides", "design": {"base": "Si", "second": "B", "second_percent": 40, "third": null, "third_percent": 0, "fourth": null, "fourth_percent": 0, "nitrogen": 59}, "nominal_atomic_percent": {"B": 16.74, "N": 34.31, "O": 23.84, "Si": 25.11}, "method": "One cell of this glass, which learned potentials quenched from the melt and DFT then relaxed. One cell's values scatter about the glass's. Springs kept the hot anions from pairing. So fast a quench leaves more disorder than a real glass has, and the composition may really crystallise or unmix. VASP then calculated the cells in r²SCAN+rVV10 at one k-point, without spin. A cell counts as relaxed if no force is over 0.15 eV/Å. A learned potential proposes how the ions follow a strain or a field, and directions in which it slides are pinned. That can leave one cell's modulus a fifth too high. The moduli are Voigt's averages, an upper bound. Neighbours are counted within 1.32 times the cation's usual distance to its three nearest anions, and their means are over the cations. The mean bond length averages each kind of bond's median. The formation energy is from the elements' crystals and molecules, whose runs had their own cutoff and k-meshes, with no correction. The electrons' responses are plain r²SCAN's. The spectrum is of independent electrons on a finer mesh, with the empty bands raised by HSE06's shift. Tauc's line is fitted where α is 30,000 to 200,000 per cm, and no gap is given where it ends well below the cells' lowest transitions. The index is at 633 nm, from ε∞ in a finite field, with that spectrum's dispersion.", "check_against_measurements": {"summary": "Against measurements on dense films and bulk glasses of oxides and oxynitrides, this method's mean error, and its root-mean-square error in a change, were: density 1% low and 5% (45 cases); Young's modulus 18% low and 21% (29 cases); index 1% high and 3% (34 cases); dielectric constant κ 3% low and 37% (76 cases); Tauc gap 13% low and 23% (31 cases, and 1 with no value). Over amorphous materials of all sorts, they were 1% high and 2% for 50 bond lengths, and 1% high and 13% for 53 coordination numbers. No formation energy or thermal conductivity was compared.", "properties": {"density": {"bar": "met", "least_change_taken_as_resolved": "12%"}, "Young's modulus": {"bar": "missed, with an error in a change of 21% (23% among films), against a bar of 11% and 64% for predicting no change", "least_change_taken_as_resolved": "26%"}, "refractive index": {"bar": "missed, with an error in a change of 4.1% among films, against a bar of 3.5% and 19% for predicting no change", "least_change_taken_as_resolved": "7%"}, "dielectric constant κ": {"bar": "missed, with an error in a change of 37% (45% among films), against a bar of 15% and 90% for predicting no change", "least_change_taken_as_resolved": "57%"}, "Tauc gap": {"bar": "missed, with an error in a change of 23%, against a bar of 9% and 39% for predicting no change", "least_change_taken_as_resolved": "26%"}, "mean bond length": {"bar": "missed, with an error in a change of 2.7% among films, against a bar of 2% and 22% for predicting no change", "least_change_taken_as_resolved": "4%"}, "mean coordination number": {"bar": "missed, with an error in a change of 13% (15% among films), against a bar of 10% and 69% for predicting no change", "least_change_taken_as_resolved": "17%"}}}, "caution": "Some of these results are doubtful; see the notes after them.", "atoms_in_the_cell": {"B": 17, "N": 35, "O": 25, "Si": 26}, "density_g_per_cm3": 2.484, "youngs_modulus_gpa": 133.19, "mean_coordination": 3.605, "mean_bond_length_angstrom": 1.604, "formation_energy_ev_per_atom": -1.634, "bulk_modulus_gpa": 90.103, "shear_modulus_gpa": 53.122, "failures": [], "structure_from_the_learned_potential": {"cubic_cell_side_angstrom": 10.66, "positions_angstrom": {"B": [[5.937, 3.851, 5.759], [2.864, 2.589, 0.406], [1.514, 10.419, 10.199], [9.315, 10.645, 4.274], [4.508, 8.472, 4.424], [0.869, 0.371, 3.956], [2.027, 9.219, 8.656], [2.354, 9.022, 3.827], [6.649, 4.905, 3.901], [8.823, 1.934, 5.477], [4.11, 2.774, 4.765], [5.486, 5.243, 9.461], [3.087, 1.248, 8.784], [2.642, 4.827, 2.003], [2.692, 3.964, 4.15], [2.098, 2.398, 6.378], [0.272, 7.311, 2.032]], "N": [[2.928, 1.592, 7.247], [3.539, 5.952, 1.667], [1.837, 4.709, 3.229], [6.16, 9.886, 10.402], [4.242, 8.451, 5.841], [3.586, 8.309, 3.383], [10.643, 10.498, 4.967], [0.691, 1.571, 3.17], [5.12, 2.822, 6.043], [8.896, 1.442, 4.113], [6.603, 4.859, 5.253], [2.742, 3.963, 0.828], [1.703, 8.37, 4.926], [9.824, 4.009, 2.502], [0.941, 0.57, 0.572], [1.912, 10.259, 3.282], [2.404, 10.58, 9.16], [9.243, 9.537, 8.012], [4.694, 1.191, 8.723], [5.5, 4.567, 0.071], [6.708, 4.895, 2.604], [0.809, 9.059, 9.77], [9.772, 7.999, 5.879], [3.157, 1.629, 1.501], [8.745, 9.425, 3.764], [10.582, 3.407, 10.428], [2.658, 2.981, 5.204], [9.88, 0.859, 9.276], [1.579, 7.714, 1.537], [4.04, 5.675, 9.287], [9.18, 5.378, 10.166], [10.444, 6.788, 3.297], [1.223, 6.181, 9.563], [6.721, 8.673, 1.804], [7.017, 8.607, 6.818]], "O": [[8.989, 3.21, 5.928], [5.861, 8.997, 4.335], [5.033, 10.656, 2.2], [7.798, 7.224, 3.97], [7.345, 7.413, 10.184], [10.128, 7.32, 0.895], [5.707, 2.467, 1.73], [2.56, 6.523, 7.013], [4.054, 3.938, 3.844], [0.75, 2.604, 6.643], [5.378, 0.171, 6.368], [0.054, 4.836, 5.128], [7.819, 3.463, 0.623], [9.42, 1.668, 1.347], [1.571, 9.033, 7.176], [6.601, 5.484, 8.721], [10.463, 4.637, 7.794], [8.638, 0.974, 6.444], [2.945, 8.159, 8.869], [7.31, 0.901, 8.585], [2.732, 2.306, 9.746], [4.43, 1.586, 4.021], [8.753, 6.864, 8.048], [8.918, 9.469, 0.124], [4.081, 8.499, 0.824]], "Si": [[3.9, 5.068, 0.248], [0.835, 7.508, 10.628], [9.812, 2.257, 2.834], [8.56, 8.207, 7.148], [5.747, 9.281, 6.16], [9.898, 9.796, 9.537], [7.234, 8.651, 3.389], [7.964, 6.208, 9.297], [2.676, 7.965, 6.27], [0.169, 5.062, 3.518], [5.986, 0.391, 9.264], [3.25, 7.574, 1.889], [7.461, 8.806, 0.268], [9.328, 7.727, 4.241], [1.785, 0.836, 2.041], [5.309, 9.479, 1.194], [4.613, 1.496, 7.0], [10.637, 4.852, 9.389], [4.596, 1.545, 2.426], [0.425, 9.09, 5.817], [10.397, 1.714, 0.001], [9.281, 4.122, 0.747], [8.772, 0.543, 7.973], [2.732, 6.533, 8.662], [6.426, 3.885, 1.341], [10.418, 3.848, 6.379]]}}, "structure_relaxed_by_dft": {"cubic_cell_side_angstrom": 10.644, "positions_angstrom": {"B": [[5.951, 3.851, 5.722], [2.855, 2.578, 0.396], [1.537, 10.42, 10.185], [9.301, 10.638, 4.27], [4.497, 8.454, 4.42], [0.879, 0.381, 3.965], [2.03, 9.206, 8.645], [2.342, 8.991, 3.821], [6.674, 4.937, 3.828], [8.795, 1.934, 5.482], [4.097, 2.807, 4.769], [5.481, 5.202, 9.424], [3.088, 1.244, 8.757], [2.646, 4.827, 1.998], [2.69, 3.996, 4.153], [2.089, 2.387, 6.358], [0.273, 7.298, 2.037]], "N": [[2.931, 1.584, 7.214], [3.559, 5.944, 1.645], [1.835, 4.724, 3.218], [6.166, 9.879, 10.393], [4.227, 8.44, 5.835], [3.582, 8.284, 3.381], [10.629, 10.482, 4.962], [0.694, 1.571, 3.159], [5.125, 2.848, 6.058], [8.88, 1.456, 4.117], [6.612, 4.835, 5.171], [2.724, 3.953, 0.824], [1.692, 8.348, 4.923], [9.807, 4.008, 2.496], [0.946, 0.556, 0.571], [1.933, 10.251, 3.298], [2.417, 10.561, 9.143], [9.209, 9.523, 8.009], [4.696, 1.199, 8.71], [5.479, 4.507, 0.037], [6.714, 4.981, 2.527], [0.806, 9.029, 9.744], [9.745, 7.986, 5.878], [3.166, 1.616, 1.487], [8.728, 9.423, 3.748], [10.562, 3.4, 10.421], [2.647, 3.005, 5.204], [9.882, 0.853, 9.26], [1.582, 7.709, 1.537], [4.028, 5.644, 9.253], [9.154, 5.355, 10.143], [10.428, 6.789, 3.302], [1.222, 6.16, 9.556], [6.7, 8.646, 1.808], [6.977, 8.567, 6.845]], "O": [[8.953, 3.197, 5.983], [5.859, 8.995, 4.341], [5.046, 0.006, 2.218], [7.772, 7.211, 3.978], [7.311, 7.388, 10.175], [10.108, 7.273, 0.893], [5.707, 2.489, 1.77], [2.532, 6.491, 6.99], [4.062, 3.988, 3.86], [0.736, 2.573, 6.634], [5.38, 0.176, 6.346], [0.047, 4.803, 5.121], [7.806, 3.425, 0.622], [9.414, 1.655, 1.348], [1.561, 9.025, 7.173], [6.604, 5.452, 8.691], [10.461, 4.631, 7.786], [8.603, 0.95, 6.43], [2.951, 8.132, 8.844], [7.318, 0.948, 8.602], [2.721, 2.305, 9.715], [4.411, 1.617, 4.028], [8.755, 6.859, 8.05], [8.912, 9.437, 0.137], [4.058, 8.522, 0.81]], "Si": [[3.889, 5.041, 0.23], [0.835, 7.493, 10.614], [9.794, 2.256, 2.833], [8.534, 8.193, 7.141], [5.729, 9.259, 6.159], [9.888, 9.773, 9.528], [7.222, 8.645, 3.39], [7.949, 6.197, 9.28], [2.663, 7.94, 6.261], [0.168, 5.059, 3.516], [5.995, 0.428, 9.279], [3.256, 7.567, 1.876], [7.45, 8.781, 0.276], [9.307, 7.722, 4.242], [1.794, 0.821, 2.044], [5.304, 9.476, 1.198], [4.621, 1.499, 6.986], [10.62, 4.837, 9.382], [4.592, 1.553, 2.434], [0.418, 9.074, 5.817], [10.389, 1.708, 0.004], [9.256, 4.114, 0.753], [8.76, 0.545, 7.967], [2.72, 6.509, 8.636], [6.419, 3.893, 1.329], [10.397, 3.83, 6.381]]}}, "notes_on_the_results": {"known_limit": "Over the 6 cells of amorphous Si₆₀B₄₀ oxynitride with 59% N, 8 of the 102 B atoms have only two neighbours. The learned potential's fast quench often leaves such atoms, so boron's coordination here, and the properties that depend on it, needn't be a real glass's."}, "run_times": ["melt and quench on the learned potential PET-MAD-S 1.6 (with VASP's single points, to correct its pressure), 6 runs (100 to 103 atoms): 3,240 to 15,683 s each on 4 vCPUs (AMD EPYC, Intel Xeon).", "r²SCAN+rVV10 relaxation in VASP, 6 runs (100 to 103 atoms): 229 to 402 s each on 16 vCPUs (AMD EPYC, Intel Xeon).", "r²SCAN response to a field in VASP, 4 runs (100 to 103 atoms): 749 to 1,369 s each on 16 vCPUs (AMD EPYC, Intel Xeon).", "r²SCAN+rVV10 force constants in VASP, 4 runs (100 to 103 atoms): 402 to 756 s each on 16 vCPUs (AMD EPYC, Intel Xeon).", "r²SCAN+rVV10 elastic constants in VASP, 6 runs (100 to 103 atoms): 501 to 923 s each on 16 vCPUs (AMD EPYC, Intel Xeon).", "HSE06 levels in VASP, 4 runs (100 to 103 atoms): 132 to 153 s each on 16 vCPUs (AMD EPYC, Intel Xeon).", "r²SCAN optical spectrum in VASP, 4 runs (100 to 103 atoms): 453 to 713 s each on 16 vCPUs (AMD EPYC).", "r²SCAN response to a field in VASP (again, by damped steps, as the Born charges had missed their sum rule) (103 atoms): 2,344 s on 16 vCPUs (AMD EPYC)."]}